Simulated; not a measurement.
{"formula": "Ca5TaN5", "space_group": "Pbcm", "property": "refractive index and optical absorption", "method": {"name": "r²SCAN by independent particles, moved to HSE06's gap, without excitons, local fields, phonons or spin–orbit coupling", "program": "dft", "known_error": "In our tests on 54 crystals with direct gaps over 1.2 eV, it missed the refractive index measured below the gap by 3% on average, while Abbe numbers were about a quarter too high, and absorption near the edge was often only half the measured."}, "notes": ["The onsets share the error of HSE06's gap. In our tests on 150 semiconductors to which it gave 1 to 4 eV, HSE06 missed the measured gap by 0.3 eV on average, and was up to about 1 eV too narrow in ionic ones.", "The remaining notes are on the crystal's structure and ground state.", "The gap in r²SCAN is typically 20 to 30% too narrow, by our tests."], "values": {"refractive_index_at_long_wavelengths": 2.31, "electronic_permittivity": 5.33, "refractive_index_at_589_nm": 2.45, "refractive_index_at_589_nm_by_polarisation": {"along a": 2.42, "along b": 2.49, "along c": 2.45}, "birefringence_at_long_wavelengths": 0.034, "birefringence_at_589_nm": 0.064, "abbe_number": null, "onset_of_direct_absorption_at_1_per_μm_eV": 2.83, "onset_above_band_gap_eV": 0.31, "onset_of_direct_absorption_at_10_per_μm_eV": 3.43, "direct_absorption_at_589_nm_per_μm": 0, "efficiency_of_an_ideal_solar_cell_0.5_μm_thick_by_direct_absorption_percent": 7.0}, "structure": {"cell": {"a": 6.134, "b": 16.931, "c": 6.88}, "sites": [["Ca", "4c", 0.0287, 0.25, 0], ["Ca", "4d", 0.177, 0.0806, 0.25], ["Ca", "4d", 0.4966, 0.2351, 0.25], ["Ca", "8e", 0.3099, 0.5798, 0.0059], ["Ta", "4d", 0.2601, 0.4066, 0.25], ["N", "4d", 0.0403, 0.9431, 0.25], ["N", "4d", 0.1517, 0.676, 0.25], ["N", "4d", 0.4635, 0.4935, 0.25], ["N", "8e", 0.3423, 0.1569, 0.5221]], "relaxed_in": "r²SCAN", "starting_structure": "a guess, made by putting other elements into another crystal's structure, and relaxing or resizing it with learned potentials"}, "ground_state": {"method": "r²SCAN", "program": "dft", "energy_above_hull_meV_per_atom": 0, "magnetic_order": "none"}, "notes_on_the_results": {"notes": ["Every transition is moved up by 0.56 eV, which makes the least direct gap 2.59 eV, as in HSE06. The band gap in HSE06 is 2.51 eV, and without phonons nothing is absorbed between the two.", "The transition across r²SCAN's least direct gap, at Γ, is forbidden or nearly so: its Kane energy 2|p|²/m is under 0.01 eV. The first transition at that point whose mean Kane energy is 1 eV or more lies 1.31 eV higher.", "Some polarisation reaches 1 per μm at 2.65 eV, and at 3.09 eV all of them do, a spread of 0.44 eV. By axis, it is first reached at 3.09 eV along a, 2.95 eV along b and 2.65 eV along c.", "Up to 10 eV, the mean ε₂, smoothed by 0.1 eV, has peaks of 5.8 at 4.7 eV, 6.0 at 6.2 eV and 5.3 at 8.1 eV.", "The mean index rises by 0.1430 from 656 to 486 nm, for an Abbe number of 10.2, which doesn't count, since the crystal absorbs at or near those wavelengths.", "Sunlight (AM1.5G) offers 6.0 mA/cm² above the band gap of 2.51 eV, of which a film 500 nm thick on a mirror, with no reflection at its front, absorbs 3.5 by direct transitions. With only the radiative loss of a perfect absorber with that gap, a film's efficiency would be 7.0%."]}, "run_times": {"this_property": ["HSE06 single point with band energies (44 atoms, 18 k-points, bands at 6 k-points): 45 s on 32 vCPUs (AMD EPYC).", "r²SCAN single point with independent-particle optics (44 atoms, 24 k-points, 441 bands, k·p interpolation between the k-points): 6.2 min on 4 vCPUs (AMD EPYC).", "r²SCAN single point with independent-particle optics (44 atoms, 24 k-points, 1 k-point for the optics, 185 empty bands): 44 s on 16 vCPUs (AMD EPYC).", "Together these used 61 vCPU-minutes."]}}